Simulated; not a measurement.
{"step": "O2* → 2 O*", "covered_by": "(EtCp)*, 3 in the cell, or 1.8 a nm²", "abbreviations": {"EtCp": "ethylcyclopentadienyl, C7H9"}, "face": "Ru(10-15)", "about": "Part of a network of reactions for the thermal atomic layer deposition of Ru on itself. The slab was cut from the crystal at rev-vdW-DF2's lattice (a = 2.711, c = 4.276 Å), and is 7.2 Å thick, with its lowest 50% of atoms held. It has narrow (0001) terraces, between steps of both close-packed sorts. In rev-vdW-DF2's tests of this slab with Cl, CO and an adatom, a finer k-mesh than the energies' moved an energy of adsorption by up to 0.01 eV (0.6%), a wider cell (where the site was the same) by 0.01 eV (0.6%), and more held layers by 0.13 eV (7.0%), where the percentages are of those energies' mean size.", "method": "Plane-wave PAW DFT in our DFT code. rev-vdW-DF2 made the structures and vibrations, from starts that learned potentials proposed, and r²SCAN+rVV10, optB88-vdW and RPBE are single points on those structures. optB88-vdW is close kin to rev-vdW-DF2, so their agreement shows little. RPBE has no dispersion, so it binds large fragments too weakly, to the slab and to each other. A star marks what is adsorbed. Energies are electronic, with no zero-point energy unless they say so. PET-MAD ran with D3 dispersion. The slab is Ru100, with its lowest 50 atoms held, in a cell of 1.69 nm² by 25 Å, with a dipole correction. Its k-mesh is 2×2 shifted for structures and 2×2 shifted for energies, which are extrapolated from a Gaussian smearing of 0.2 eV. Each energy had a search for lower electronic states. rev-vdW-DF2's also tested for a magnet, and the other methods have spin only where it found one. In a bond or a structure the slab's atoms are marked (s) and the layer's (l), and z is from the slab's highest atom under the layer alone. Atoms count as bonded within 1.22 times the sum of their covalent radii plus 0.1 Å, and hollows of different stacking aren't told apart. Wavenumbers are with the slab held still, so by the reduced mass the stretch of a bond to one of its atoms is too low, by up to about half where that atom is much the lighter. The layer is held still too, so the stretch of a heavy atom's bond to one of its light atoms can be several times too low. The layer's copies are spectators, and whatever the equation names is added to them. Every structure has that same count, which stay whole on the slab but are arranged anew, and its energy is taken against the layer alone, as its own search arranged it, which needn't be the lowest way. What is added can squeeze the spectators into the rest of a small cell, which can cost more than on a wide face at this coverage. Only a metal atom that is added, bare or in a complex, may bond to spectators, and not if one of its ligands is their like. Any other bond to one counts as another species, and so as another step. Whether such a layer would form, or last at a process's temperature, isn't tested here. Each reactant and product is at its lowest found, in a cell of its own with the whole layer. But O2* was sought by landing the free molecule, so a lower form may lie behind a barrier. A path may pass through such a form, and the values still count from the given one.", "the_layer_alone_in_rev-vdW-DF2": {"copies_by_their_bonds": {"C to 1 Ru (×4)": 2, "C to 1 Ru (×5)": 1}}, "search": "The learned potential PET-MAD began 18 scans and 40 guesses with the bonds half made, tried tops in 64 further arrangements of the spectators, and refined the lowest. DFT tried 4 of its lowest paths, and a lower one may exist. Moves between sites, of the spectators too, are taken to be faster than the step.", "known_errors": ["Against 15 barriers of small molecules on Ru, Rh, Ir and NiAl, derived from measurements (three are those of functionals that match molecular beams, one of them RPBE), the mean absolute error was 0.41 eV (46% of the mean size) in rev-vdW-DF2, 0.50 (55%) in r²SCAN+rVV10, 0.35 (39%) in optB88-vdW and 0.16 (18%) in RPBE. On average rev-vdW-DF2 put the 7 from the gas 0.56 eV (77%) too low, the 5 splittings on the surface 0.29 eV (31%) too low and the 3 recombinations 0.28 eV (22%) too high. In rev-vdW-DF2, 29 differences between them of over 0.2 eV (0.87 on average) were 58% off, and 86% had the right sign. So rev-vdW-DF2 missed our pass mark (0.2 eV and 25%, with differences under 50% off and 85% right in sign). RPBE met it. Trends between faces are barely tested. No measured case had a halogen, a precursor or a large ligand, or was on Mo or a silicide.", "That check is of clean faces. Among spectators only two values were checked, water's binding among O on Ru and CO's barrier to burning among O on Rh (with 0.44 of a layer, against the measured 0.5), and the mean absolute error was 0.18 eV (20% of the mean size) in rev-vdW-DF2, 0.33 (37%) in r²SCAN+rVV10, 0.18 (21%) in optB88-vdW and 0.27 (30%) in RPBE. These are too few for a pass.", "A lower arrangement may exist. A fragment that is no step's reactant has seldom had such a start.", "Of 161 random states and tops on covered faces, a search twice as long from another seed found one lower by over 0.1 eV for 29 (18%), by 1.12 eV at most, and only a higher one for 25. It found one for 1 of the 2 that had none.", "In 14 random cases with no spin in the narrower cells, VASP's r²SCAN+rVV10 gave the saddles' heights over their two ends within 0.008 eV of this program's on average (1.0% of their mean size), and 0.04 eV at worst."], "outcome": "On the lowest proposed path DFT found no saddle, and its start relaxed straight to the products. The top is no stationary point: DFT relaxed it with its reacting coordinates held where PET-MAD's path was highest, and with springs on any other bond within the adsorbate that was about to part.", "reaction_energy_eV": {"covered": {"rev-vdW-DF2": -4.61, "r²SCAN+rVV10": -4.77, "optB88-vdW": -4.48, "RPBE": -4.35, "range": "0.42 eV, 9% of their mean size (0.29 eV without RPBE)", "signs": "agree"}, "clean": {"rev-vdW-DF2": -3.57, "r²SCAN+rVV10": -3.83, "optB88-vdW": -3.57, "RPBE": -3.41}}, "in_rev-vdW-DF2": {"apart": {"O2*": "O to 1 Ru (×2)", "O*": "O to 2 Ru"}, "along_the_path": {"top": {"eV_against_the_top_on_the_structures_mesh": 0.0, "parting_O1–O2_Å": 1.5, "bonded": "O to 1 Ru (×2)"}, "after": {"eV_against_the_top_on_the_structures_mesh": -1.66, "parting_O1–O2_Å": 3.0, "bonded": "O to 1 Ru (×2)"}}, "at_the_top": {"bonds_to_the_slab_Å": {"O1–Ru(s)": [1.9], "O2–Ru(s)": [1.89]}, "own_bonds_Å": {"O1–O2": 1.5}, "bader_charge_e": -0.91, "bader_charges_e": {"O1": -0.46, "O2": -0.45}, "work_function_eV": {"the_layer_alone": 3.8, "with_it": 3.99}, "wavenumbers_cm-1": "210i 107 219 244 516 536", "to_the_nearest_spectators_Å": ["O1–H(l) 2.55", "O1–H(l) 2.90", "O2–H(l) 4.49"], "structure_Å": "O1 0.00 0.00 1.83; O2 0.68 -1.33 1.83; Ru(s) -0.05 0.65 0.05; Ru(s) 1.24 -1.76 0.07; H(l) -2.48 -0.54 1.64; H(l) -0.23 2.83 2.41; H(l) -1.86 -5.01 2.22"}}, "notes": ["Some of the clean face's values are from a cell of another width.", "Where a top lies below the reactants or the products, the barrier is only the rise to the higher of those."], "doubts": ["The barrier to getting through the layer from the gas has no estimate here, and may be what limits this step.", "Some of these results are doubtful; see the notes after them."], "notes_on_the_results": {"doubts": ["In rev-vdW-DF2 4 of 5 starts of O2* didn't stay as they were. The lowest of those became 2 O*, 2.58 eV below the given state, which may be short-lived.", "On PET-MAD 32 of 56 starts of O2* broke up, so it may split where it reaches the slab, as most of those starts put it in a ready hole in the layer. Its state is only the lowest that stayed whole.", "In rev-vdW-DF2 2 of 3 starts of O2* on the clean face didn't stay as they were. The lowest of those became 2 O*, 2.82 eV below the given state, which may be short-lived.", "On PET-MAD 13 of 40 starts of O2* on the clean face broke up, so it may split as it lands. Its state is only the lowest that stayed whole."]}, "run_times": ["a search for a fragment's layers with the learned potential PET-MAD (260 atoms): 8,901 s on 16 vCPUs (AMD EPYC).", "anneals by molecular dynamics, and relaxations with a learned potential, and not DFT (148 atoms): 145 s on one shared H100.", "relaxations with a learned potential, and not DFT (148 atoms): 2 s on one shared H100.", "rev-vdW-DF2 relaxation of a slab in our DFT code, 4 runs (148 atoms): 426 to 940 s each on 16 vCPUs (AMD EPYC).", "rev-vdW-DF2 single point on a slab in our DFT code, with a search for lower electronic states, 4 runs (148 to 150 atoms): 83 to 1,580 s each on 16 vCPUs (AMD EPYC, Intel Xeon).", "a search for a fragment's poses with the learned potential PET-MAD (102 atoms): 340 s on 16 vCPUs (AMD EPYC).", "a search for a step's saddles with the learned potential PET-MAD, 2 runs (102 to 150 atoms): 1,234 to 3,879 s each on 16 vCPUs (Intel Xeon).", "a search for a fragment's poses among spectators with the learned potential PET-MAD (150 atoms): 1,771 s on 16 vCPUs (Intel Xeon).", "rev-vdW-DF2 search for a saddle and its ends in our DFT code, with the learned potential PET-MAD choosing the steps (150 atoms): 3,547 s on 16 vCPUs (AMD EPYC).", "r²SCAN+rVV10 single point on a slab in our DFT code, with a search for lower electronic states, 2 runs (148 to 150 atoms): 333 to 618 s each on 16 vCPUs (AMD EPYC, Intel Xeon).", "optB88-vdW single point on a slab in our DFT code, with a search for lower electronic states, 2 runs (148 to 150 atoms): 108 to 184 s each on 16 vCPUs (AMD EPYC, Intel Xeon).", "RPBE single point on a slab in our DFT code, with a search for lower electronic states, 2 runs (148 to 150 atoms): 118 to 281 s each on 16 vCPUs (Intel Xeon).", "rev-vdW-DF2 force constants of an adsorbate by finite differences in our DFT code (150 atoms): 550 s on 16 vCPUs (AMD EPYC)."]}